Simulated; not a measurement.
{"formula": "ZrCuSn2", "space_group": "P4/nmm", "property": "pair of antisites", "of": {"defect": "Cu and Sn on each other's sites", "charge": 0}, "method": {"name": "r²SCAN supercell, relaxed in a fixed cell", "program": "dft", "known_error": "It wasn't checked against measurement; in our tests larger cells changed it by up to 0.52 eV, and may change it by more where the two atoms aren't neighbours or leave their sites."}, "notes": ["Two nearby atoms of unlike elements, from among Cu, Sn and Zr, were exchanged in a supercell of 48 atoms that repeats every 9.3 Å, and all atoms were relaxed in the fixed cell.", "An element's sites are numbered in the order in which the structure lists them.", "The values leave out spin–orbit coupling."], "values": {"energy_to_exchange_two_nearby_atoms_eV": 1.27}, "structure": {"origin_choice": 2, "cell": {"a": 4.158, "c": 9.289}, "sites": [["Zr", "2c", 0.25, 0.25, 0.2492], ["Cu", "2a", 0.75, 0.25, 0], ["Sn", "2b", 0.75, 0.25, 0.5], ["Sn", "2c", 0.25, 0.25, 0.8291]], "relaxed_in": "r²SCAN", "starting_structure": "a calculated one from the Materials Cloud three-dimensional crystals database, as copied in the data set Massive Atomic Diversity"}, "ground_state": {"method": "r²SCAN", "program": "dft", "energy_above_hull_meV_per_atom": 0, "magnetic_order": "none"}, "notes_on_the_results": {"notes": ["The cheapest pair that stays exchanged is Cu–Sn1 (4.64 Å), whose exchange takes 1.27 eV.", "The mean distance to the atoms that were nearest to each site goes from 2.62 to 2.91 Å with Sn on Cu's site (4 Sn) and from 3.03 to 2.96 Å with Cu on Sn1's site (4 Zr and 4 Sn, which end at 2.73 to 3.18 Å). The distances that shorten by 0.4 Å or more, to under 3.6 Å, are 1 Cu–Sn from 3.70 to 3.18 Å and 2 Sn–Sn from 3.70 to 3.28 Å.", "One Cu lies 6.6 Å away, about as far as the supercell reaches, yet its bond to one Cu, which is 4.2 Å from the defect, goes from 2.94 to 3.19 Å. So the distortion may be that of the defect and its copies together, and a lone one's may differ. A learned potential (PET-OMat) gave DFT its first guesses, and found no other low minimum by pushing the atoms around this pair, leaving aside any in which it goes back. Also relaxed: Cu–Sn2 (4.91 Å), 0.72 eV higher. Cu–Sn2 (2.62 Å) doesn't count, since on relaxing one of the two atoms goes back to its own site. Further pairs were relaxed only with that potential, which puts Sn2–Zr (3.03 Å), Sn1–Zr (3.12 Å) and Cu–Zr (3.11 Å) higher, though it can misrank them."]}, "run_times": {"this_property": ["The learned potential PET-OMat, relaxations of a supercell with an antisite pair, 2 runs (48 atoms): 23 s (1 defect position) and 39 s (5 defect positions) on 16 vCPUs (AMD EPYC).", "r²SCAN relaxation in a fixed cell, 5 runs (48 atoms, 18 k-points): from 53 s (5 steps) to 2.5 min (11 steps) on 16 vCPUs (AMD EPYC), summing to 6.9 min.", "r²SCAN single point, 9 runs: from 44 s (8 atoms, 1,008 k-points) to 4.0 min (48 atoms, 168 k-points) on 16 vCPUs (AMD EPYC), summing to 16 min.", "r²SCAN single point (8 atoms, 108 k-points): 12 s on 4 vCPUs (AMD EPYC).", "Together these used 6.5 vCPU-hours.", "Its runs, timed or not, include those on the perfect crystal."]}}